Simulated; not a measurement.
{"formula": "W5MoCr4", "space_group": "P4/mmm", "property": "magnetic ground state among collinear orders", "method": {"name": "r²SCAN", "program": "dft", "known_error": "On metals of V to Ni other than oxides and halides in our tests, it told rightly whether a magnet has a net moment or is an antiferromagnet in 82 of 96, made strong magnets' net moments 14% too large on average, and gave moments to 13 of 22 that have no magnetic order. Its competing phases and elements may have used any of our builds. Put on one zero, their energies agreed within 0.13 meV per atom in nine of ten, but about one magnetic run in fifty ended in another state."}, "notes": ["The moments are spins alone, and a site's is that within a sphere whose radius is about 0.4 of its atom's shortest bond.", "A label such as W1 counts that element's sites, in the structure's order.", "The values with spin–orbit coupling rest on a further run, with no atom moved and the spins started along c. All the others leave it out.", "Moments that are too large can reverse the polarisation's sign, as they do in iron.", "r²SCAN puts the magnetic metals Cr, Fe and Co too low in energy beside many of their compounds, so one that has been made can seem unstable, most of all where that element is among its competing phases.", "In our tests r²SCAN made most magnetic metals' net moments too large, a few by over half. A weak moment can be several times too large, and even a large one may not be real."], "caution": "Some of these results are doubtful; see the notes after them.", "values": {"magnetic_order": "ferromagnetic", "kind_of_order_is_decided_in_this_method": false, "net_moment_μB_per_formula_unit": 0.33, "magnetisation_T": 0.027, "site_moments_μB": {"W1": -0.1, "W2": -0.1, "W3": -0.06, "Mo": 0.06, "Cr1": 0.2, "Cr2": 0.19}, "spin_polarisation_at_fermi_level_percent": -28, "with_spin_orbit": {"sizes_of_spin_moments_μB": {"Cr": 0.09}, "net_spin_moment_μB_per_formula_unit": 0.16}, "without_it_on_the_same_k_points": {"sizes_of_spin_moments_μB": {"Cr": 0.25}, "net_spin_moment_μB_per_formula_unit": 0.43}}, "structure": {"cell": {"a": 3.043, "c": 15.219}, "sites": [["W", "1a", 0, 0, 0], ["W", "2g", 0, 0, 0.1964], ["W", "2g", 0, 0, 0.3933], ["Mo", "1d", 0.5, 0.5, 0.5], ["Cr", "2h", 0.5, 0.5, 0.0983], ["Cr", "2h", 0.5, 0.5, 0.2952]], "relaxed_in": "r²SCAN", "starting_structure": "a calculated one from the Alexandria database"}, "ground_state": {"method": "r²SCAN", "program": "dft", "energy_above_hull_meV_per_atom": 138}, "notes_on_the_results": {"notes": ["The polarisation is averaged over about 0.1 eV, and is negative since it favours the minority spin.", "The magnetic order is undecided, since the lowest states are too close to rank with confidence. One of them has no moments, and the values are for another. DFT often gives a metal weak moments that the real one lacks, so this one's may not be real.", "No state is clearly lower than this one, of those found from 16 collinear starts. With the two compared states relaxed and with the full k-points, the best other state, which has no moments, lies 0.8 meV per Cr higher. One rougher run, whose opposed spins are slight within the atomic spheres, ended level with parallel spins, and isn't counted among the other states."]}}